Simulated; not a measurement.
{"formula": "Y2MgSn2", "space_group": "P4/mbm", "property": "orbital make-up of the electronic states", "method": {"name": "r²SCAN, with Löwdin's projections of the states", "program": "our DFT code", "known_error": "In our tests on 61 crystals, our DFT code and VASP agreed within 0.05 eV on a centre and 1 point on a share nine times in ten, but another choice of orbitals often changes a share by 10 to 60% of itself, and typically moves a centre by 0.1 eV, or by 0.3 for an early metal's d and 0.7 for a metal's p."}, "notes": ["Our DFT code projects the states on free atoms' orbitals, made orthogonal by Löwdin's method, and our own script averages over energy, so counts and shares are approximate.", "A shell's centre is the mean energy of the middle 80% of its filled states, over all its element's atoms, and its marks are the means around their 10% and 90% points. Its count includes its share of the bonds, so a formally empty shell has one too.", "Energies are from the Fermi level, and states are counted down to −17 eV. A shell may have gaps between its marks, so its centre is a mean and needn't be a level. Weight in a distant band can pull a mark far out, and the centre too.", "Densities of states are of both spins, and are converged to about 5%, except beside narrow peaks and in dips. Those at the Fermi level are averaged over about 0.1 eV, so beside a steep edge they take in its tail.", "The rest of the states lies in shells that aren't named, such as most elements' outer s, or in no orbital, as between the atoms. Most metals' empty p shells aren't projected on, so their neighbours' counts and shares take in part of that weight.", "The d shell of Y is wide enough to take in part of the neighbours' states, so its weight in the filled states and at the Fermi level can be too high.", "These states are calculated without spin–orbit coupling, which would split Sn 5p."], "values": {"filled_shells": {"Y 4d": {"electrons_per_atom": 2.2, "centre_eV": -1.89, "lower_mark_eV": -6.0, "upper_mark_eV": -0.4}, "Sn 5s": {"electrons_per_atom": 1.4, "centre_eV": -7.86, "lower_mark_eV": -9.3, "upper_mark_eV": -4.9}, "Sn 5p": {"electrons_per_atom": 3.3, "centre_eV": -2.58, "lower_mark_eV": -5.0, "upper_mark_eV": -1.0}}, "states_at_the_fermi_level_per_eV_per_atom": 0.3, "mean_states_per_eV_per_atom_in_ranges_from_the_fermi_level": {"−1.5 to 0 eV": 0.51, "−0.3 to 0 eV": 0.31, "0 to 0.3 eV": 0.32, "0 to 1.5 eV": 0.51}, "shares_at_the_fermi_level_percent": {"Y 4d": 69, "Sn 5p": 20, "Sn 5s": 1, "the rest": 11}, "states_at_the_fermi_level_per_eV_per_atom_of_its_element": {"Y 4d": 0.52, "Sn 5s": 0.004, "Sn 5p": 0.15}}, "structure": {"cell": {"a": 7.662, "c": 4.502}, "sites": [["Y", "4g", 0.1749, 0.6749, 0], ["Mg", "2b", 0, 0, 0.5], ["Sn", "4h", 0.3691, 0.8691, 0.5]], "relaxed_in": "r²SCAN", "starting_structure": "a calculated one, made by putting other elements into a structure from the Materials Project or the Crystallography Open Database and relaxing it with the learned potential PET-OMat"}, "ground_state": {"method": "r²SCAN", "program": "our DFT code", "energy_above_hull_meV_per_atom": 15, "magnetic_order": "none"}, "notes_on_the_results": {"notes": ["Within 1.5 eV of the Fermi level the density of states, per eV and atom and averaged over about 0.1 eV, is highest (0.91) at +1.25 eV. Within 1.5 eV of the Fermi level it is lowest (0.30) at +0.30 eV."]}, "run_times": {"this_property": ["Our DFT code, r²SCAN single point with density of states (10 atoms, 200 k-points, 1,215-point k-mesh for the density of states): 18 s on 16 vCPUs (AMD EPYC)."]}}